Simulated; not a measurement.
{"material": "amorphous Al₅₃Sr₃₇P₁₀ oxide", "family": "silicate glasses and oxynitrides", "design": {"base": "Al", "second": "Sr", "second_percent": 37, "third": "P", "third_percent": 10, "fourth": null, "fourth_percent": 0, "nitrogen": 0}, "nominal_atomic_percent": {"Al": 21.95, "O": 58.59, "P": 4.14, "Sr": 15.32}, "method": "One cell of this glass, which learned potentials quenched from the melt and DFT then relaxed. One cell's values scatter about the glass's. Springs kept the hot anions from pairing. So fast a quench leaves more disorder than a real glass has, and the composition may really crystallise or unmix. VASP then calculated the cells in r²SCAN+rVV10 at one k-point, without spin. A cell counts as relaxed if no force is over 0.15 eV/Å. A learned potential proposes how the ions follow a strain or a field, and directions in which it slides are pinned. That can leave one cell's modulus a fifth too high. The moduli are Voigt's averages, an upper bound. Neighbours are counted within 1.32 times the cation's usual distance to its three nearest anions, and their means are over the cations. The mean bond length averages each kind of bond's median. The formation energy is from the elements' crystals and molecules, whose runs had their own cutoff and k-meshes, with no correction. The electrons' responses are plain r²SCAN's. The spectrum is of independent electrons on a finer mesh, with the empty bands raised by HSE06's shift. Tauc's line is fitted where α is 30,000 to 200,000 per cm, and no gap is given where it ends well below the cells' lowest transitions. The index is at 633 nm, from ε∞ in a finite field, with that spectrum's dispersion.", "check_against_measurements": {"summary": "Against measurements on dense films and bulk glasses of oxides and oxynitrides, this method's mean error, and its root-mean-square error in a change, were: density 1% low and 5% (45 cases); Young's modulus 18% low and 21% (29 cases); index 1% high and 3% (34 cases); dielectric constant κ 3% low and 37% (76 cases); Tauc gap 13% low and 23% (31 cases, and 1 with no value). Over amorphous materials of all sorts, they were 1% high and 2% for 50 bond lengths, and 1% high and 13% for 53 coordination numbers. No formation energy or thermal conductivity was compared.", "properties": {"density": {"bar": "met", "least_change_taken_as_resolved": "12%"}, "Young's modulus": {"bar": "missed, with an error in a change of 21% (23% among films), against a bar of 11% and 64% for predicting no change", "least_change_taken_as_resolved": "26%"}, "refractive index": {"bar": "missed, with an error in a change of 4.1% among films, against a bar of 3.5% and 19% for predicting no change", "least_change_taken_as_resolved": "7%"}, "dielectric constant κ": {"bar": "missed, with an error in a change of 37% (45% among films), against a bar of 15% and 90% for predicting no change", "least_change_taken_as_resolved": "57%"}, "Tauc gap": {"bar": "missed, with an error in a change of 23%, against a bar of 9% and 39% for predicting no change", "least_change_taken_as_resolved": "26%"}, "mean bond length": {"bar": "missed, with an error in a change of 2.7% among films, against a bar of 2% and 22% for predicting no change", "least_change_taken_as_resolved": "4%"}, "mean coordination number": {"bar": "missed, with an error in a change of 13% (15% among films), against a bar of 10% and 69% for predicting no change", "least_change_taken_as_resolved": "17%"}}}, "atoms_in_the_cell": {"Al": 21, "O": 59, "P": 5, "Sr": 15}, "density_g_per_cm3": 3.557, "youngs_modulus_gpa": 82.644, "mean_coordination": 5.268, "mean_bond_length_angstrom": 2.181, "formation_energy_ev_per_atom": -3.197, "bulk_modulus_gpa": 69.171, "shear_modulus_gpa": 31.765, "failures": [], "structure_from_the_learned_potential": {"cubic_cell_side_angstrom": 11.17, "positions_angstrom": {"Al": [[11.123, 2.234, 10.787], [10.651, 8.568, 7.725], [1.918, 9.246, 10.616], [9.859, 9.904, 4.963], [0.1, 1.556, 4.853], [8.538, 3.427, 10.306], [8.714, 0.889, 0.864], [5.521, 7.936, 3.92], [3.301, 10.609, 7.938], [1.988, 2.294, 2.158], [4.754, 7.949, 6.876], [6.234, 0.084, 3.214], [2.235, 7.247, 8.496], [7.498, 5.356, 3.494], [2.786, 4.145, 0.547], [6.038, 2.86, 5.006], [3.023, 8.337, 2.431], [1.307, 2.012, 7.694], [9.883, 4.091, 5.391], [10.19, 10.556, 10.262], [3.37, 10.757, 1.943]], "O": [[1.179, 4.947, 3.146], [5.804, 5.21, 0.58], [1.25, 8.426, 7.706], [3.626, 3.884, 10.253], [7.596, 0.441, 2.212], [3.057, 9.262, 0.901], [6.45, 8.241, 7.176], [7.215, 11.041, 8.827], [0.101, 10.984, 4.721], [3.952, 7.011, 8.182], [9.731, 9.222, 3.377], [4.493, 7.372, 5.219], [8.978, 5.183, 4.38], [6.956, 6.951, 3.879], [9.022, 4.24, 6.955], [2.448, 5.8, 1.145], [0.107, 4.947, 6.065], [8.869, 10.323, 0.249], [1.594, 7.404, 2.816], [10.017, 9.928, 8.645], [8.599, 10.683, 5.838], [5.614, 9.621, 10.112], [10.413, 1.481, 1.296], [1.254, 3.154, 0.745], [8.003, 5.15, 10.466], [2.236, 0.736, 1.361], [4.794, 0.441, 2.274], [7.17, 7.283, 0.23], [7.997, 2.5, 0.474], [1.511, 1.973, 3.801], [2.44, 5.795, 6.019], [6.677, 4.956, 7.498], [11.169, 1.891, 6.587], [6.121, 9.597, 3.817], [2.695, 10.286, 9.505], [10.401, 8.55, 5.986], [1.087, 2.024, 9.402], [5.919, 1.16, 4.578], [0.37, 9.81, 11.077], [4.463, 3.314, 5.577], [7.158, 2.707, 6.408], [1.307, 5.702, 8.207], [8.019, 5.423, 1.766], [6.414, 3.983, 3.69], [10.223, 3.747, 10.517], [2.049, 7.546, 10.195], [3.458, 3.311, 2.005], [9.882, 1.113, 10.056], [9.635, 7.281, 8.359], [7.821, 3.015, 8.739], [3.827, 9.502, 6.705], [2.804, 9.822, 3.365], [5.668, 0.946, 10.627], [2.538, 0.848, 7.237], [1.992, 3.604, 7.145], [11.099, 6.156, 1.321], [4.527, 7.518, 2.493], [4.849, 0.243, 8.413], [10.066, 2.725, 4.356]], "P": [[7.626, 3.791, 7.412], [7.21, 5.764, 0.471], [1.211, 6.044, 2.105], [5.87, 11.041, 9.572], [1.42, 5.001, 6.807]], "Sr": [[5.802, 2.625, 1.37], [3.426, 1.11, 5.0], [4.286, 4.453, 7.911], [3.207, 1.42, 10.284], [9.193, 0.934, 7.666], [0.149, 10.564, 2.241], [7.959, 8.907, 2.062], [10.763, 6.025, 10.044], [7.789, 8.638, 9.28], [3.74, 5.053, 4.008], [8.382, 6.969, 6.164], [4.551, 7.38, 10.949], [10.1, 3.82, 2.146], [6.393, 10.561, 6.346], [1.697, 8.547, 5.341]]}}, "structure_relaxed_by_dft": {"cubic_cell_side_angstrom": 11.163, "positions_angstrom": {"Al": [[11.111, 2.224, 10.79], [10.643, 8.576, 7.725], [1.924, 9.237, 10.605], [9.839, 9.923, 4.967], [0.116, 1.519, 4.827], [8.533, 3.443, 10.314], [8.726, 0.894, 0.835], [5.527, 7.929, 3.927], [3.331, 10.599, 7.94], [1.987, 2.277, 2.127], [4.759, 7.97, 6.856], [6.235, 0.078, 3.199], [2.229, 7.262, 8.472], [7.49, 5.357, 3.512], [2.765, 4.163, 0.527], [5.997, 2.851, 5.012], [3.034, 8.319, 2.44], [1.314, 1.994, 7.694], [9.888, 4.048, 5.384], [10.181, 10.556, 10.249], [3.367, 10.743, 1.915]], "O": [[1.153, 4.931, 3.146], [5.799, 5.187, 0.552], [1.246, 8.442, 7.677], [3.554, 3.931, 10.189], [7.584, 0.446, 2.177], [3.041, 9.233, 0.901], [6.46, 8.267, 7.171], [7.245, 11.04, 8.84], [0.155, 10.93, 4.715], [3.949, 7.042, 8.163], [9.694, 9.242, 3.383], [4.5, 7.354, 5.22], [8.965, 5.148, 4.401], [6.969, 6.954, 3.904], [9.024, 4.065, 6.947], [2.419, 5.804, 1.156], [0.085, 4.923, 6.089], [8.884, 10.295, 0.259], [1.602, 7.391, 2.851], [10.02, 9.954, 8.623], [8.626, 10.792, 5.821], [5.649, 9.644, 10.156], [10.435, 1.472, 1.299], [1.244, 3.156, 0.728], [8.028, 5.168, 10.485], [2.237, 0.726, 1.316], [4.798, 0.419, 2.249], [7.139, 7.278, 0.238], [8.028, 2.541, 0.524], [1.522, 1.944, 3.772], [2.433, 5.747, 5.995], [6.725, 4.982, 7.427], [0.034, 1.848, 6.559], [6.128, 9.592, 3.826], [2.738, 10.256, 9.504], [10.341, 8.561, 5.997], [1.045, 1.931, 9.399], [5.903, 1.163, 4.549], [0.378, 9.815, 11.046], [4.413, 3.296, 5.559], [7.051, 2.663, 6.461], [1.304, 5.725, 8.181], [7.987, 5.426, 1.784], [6.402, 3.989, 3.719], [10.229, 3.743, 10.478], [2.027, 7.538, 10.174], [3.457, 3.3, 1.955], [9.802, 1.121, 10.102], [9.65, 7.286, 8.387], [7.748, 3.046, 8.774], [3.841, 9.524, 6.673], [2.813, 9.821, 3.352], [5.699, 0.99, 10.609], [2.579, 0.862, 7.267], [1.965, 3.599, 7.186], [11.072, 6.196, 1.356], [4.544, 7.506, 2.493], [4.879, 0.224, 8.423], [10.071, 2.687, 4.338]], "P": [[7.597, 3.754, 7.411], [7.199, 5.759, 0.478], [1.193, 6.046, 2.128], [5.901, 11.052, 9.584], [1.41, 4.987, 6.805]], "Sr": [[5.826, 2.611, 1.405], [3.416, 1.045, 4.991], [4.284, 4.478, 7.867], [3.225, 1.45, 10.248], [9.204, 0.988, 7.682], [0.141, 10.513, 2.222], [7.928, 8.91, 2.049], [10.81, 6.023, 10.062], [7.798, 8.637, 9.299], [3.728, 5.046, 3.994], [8.365, 6.941, 6.193], [4.559, 7.388, 10.927], [10.068, 3.811, 2.146], [6.424, 10.601, 6.353], [1.634, 8.612, 5.304]]}}, "run_times": ["melt and quench on the learned potential PET-MAD-S 1.6 (with VASP's single points, to correct its pressure), 6 runs (99 to 101 atoms): 6,734 to 7,414 s each on 4 vCPUs (AMD EPYC).", "r²SCAN+rVV10 relaxation in VASP, 6 runs (99 to 101 atoms): 300 to 1,553 s each on 16 vCPUs (AMD EPYC, Intel Xeon).", "r²SCAN response to a field in VASP, 4 runs (99 to 101 atoms): 1,375 to 2,924 s each on 16 vCPUs (AMD EPYC).", "r²SCAN+rVV10 force constants in VASP, 4 runs (99 to 101 atoms): 427 to 666 s each on 16 vCPUs (AMD EPYC, Intel Xeon).", "r²SCAN+rVV10 elastic constants in VASP, 6 runs (99 to 101 atoms): 693 to 1,138 s each on 16 vCPUs (AMD EPYC, Intel Xeon).", "HSE06 levels in VASP, 4 runs (99 to 101 atoms): 210 to 319 s each on 16 vCPUs (AMD EPYC, Intel Xeon).", "r²SCAN optical spectrum in VASP, 4 runs (99 to 101 atoms): 610 to 845 s each on 16 vCPUs (AMD EPYC, Intel Xeon)."]}